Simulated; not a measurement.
{"formula": "Eu3Sc2O7", "space_group": "Cmc2_1", "property": "plasma frequency and Fermi velocity", "method": {"name": "r²SCAN", "program": "The DFT code and BoltzTraP2 26.3.1", "known_error": "In our tests on 28 metals, its plasma frequencies missed the measured ones by 13% in the median and were mostly too high, most of all in the magnets Fe and FeSn, at 1.7 and 2.6 times the measured."}, "notes": ["BoltzTraP2 interpolated the bands from 302 irreducible k-points. The sums over the Fermi surface are at 300 K, without spin–orbit coupling. The plasma frequency is Drude's, unscreened. All electrons are taken to have one mean free path λ, which isn't calculated. Correlations that make electrons heavier are left out.", "r²SCAN puts europium's filled 4f states too high, so the real crystal may be a semiconductor, with no Fermi surface.", "These are the figures of the magnetic order that is given, and can change much with that order.", "The remaining notes are on the crystal's structure and ground state.", "r²SCAN can make the volume of a compound of divalent Eu 5% too small. It also binds trivalent Eu too weakly, by about 0.6 eV for each Eu atom beyond its usual error, in our test against measurement.", "r²SCAN can choose the wrong magnetic order in a metal."], "caution": "Some of these results are doubtful; see the notes after them.", "values": {"plasma_frequency_eV": 0.45, "rms_fermi_velocity_1e5_m_per_s": 0.3, "resistivity_times_mean_free_path_1e-16_ohm_m2": 80.1, "lowest_plasma_frequency_eV": 0.06, "highest_plasma_frequency_eV": 0.58, "resistivity_times_mean_free_path_along_best_axis_1e-16_ohm_m2": 48.9, "resistivity_times_mean_free_path_along_worst_axis_1e-16_ohm_m2": null, "spin_polarisation_of_current_percent": 63}, "structure": {"cell": {"a": 19.99, "b": 5.652, "c": 5.785}, "sites": [["Eu", "4a", 0, 0.2371, 0], ["Eu", "8b", 0.1878, 0.2398, 0.103], ["Sc", "8b", 0.0985, 0.2566, 0.5523], ["O", "4a", 0, 0.3564, 0.5903], ["O", "8b", 0.0808, 0.0509, 0.2479], ["O", "8b", 0.1215, 0.4513, 0.8477], ["O", "8b", 0.204, 0.1562, 0.51]], "relaxed_in": "r²SCAN", "starting_structure": "a guess, made by putting other elements into another crystal's structure, and relaxing or resizing it with learned potentials"}, "ground_state": {"method": "r²SCAN", "program": "dft", "energy_above_hull_meV_per_atom": 0, "magnetic_order": "ferrimagnetic", "kind_of_order_is_decided_in_this_method": false}, "notes_on_the_results": {"notes": ["The plasma frequency is 0.58 eV along c, 0.52 along b and 0.06 along a, with a root mean square of 0.45.", "The resistivity times λ is 48.9 × 10⁻¹⁶ Ω m² along c, 59.9 along b and 3500 along a, with a harmonic mean of 80.1. A product of over 999 isn't given as a value, since it is only rough, and the k-mesh's noise can make it far too low.", "The mean plasma frequency is 0.41 eV for the majority spin and 0.20 eV for the minority spin, which add in squares. In these sums the two spins have 0.61 and 0.61 states per eV and atom, with root-mean-square velocities of 0.38 and 0.18 × 10⁵ m/s. With one relaxation time, the current's spin polarisation is 63%, in favour of the majority spin.", "A plasma frequency under 0.2 eV may be mostly the k-mesh's noise.", "The remaining notes are on the crystal's structure and ground state.", "Its Eu has a moment of about 6 μB, which marks it as trivalent, or nearly so. The real trivalent ion has no moment in its ground state, since its orbital moment, which is left out here, cancels its spin. r²SCAN also puts its one empty majority-spin 4f level at or just above the Fermi level, which closes any real gap or makes it far too narrow.", "The magnetic order is undecided, since the lowest states are too close to rank with confidence.", "The ground state's Fermi level lies less than 0.1 eV above a gap of about 0.4 eV, with 2 electrons between them for every 24 atoms. r²SCAN puts europium's filled 4f states too high, which often closes a gap, and then makes its magnetic order unreliable. In that functional the crystal's electrons nearly fill whole bands, so the real one may well be a semiconductor."]}, "run_times": {"this_property": ["r²SCAN single point with band energies, 7 runs (24 atoms, 280 k-points, spin-polarised): from 75 s (bands at 302 k-points) to 5.0 min (bands at 160 k-points) on 16 vCPUs, summing to 18 min.", "BoltzTraP2, band interpolation and Boltzmann transport, 3 runs (24 atoms, 8 bands): from 2 s (50 irreducible k-points) to 3 s (302 irreducible k-points) on 4 vCPUs (Intel Xeon), summing to 7 s.", "Together these used 4.8 vCPU-hours."]}}